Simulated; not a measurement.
{"formula": "KPuSe2", "space_group": "R-3m", "property": "effective masses", "method": {"name": "r²SCAN+rVV10 without spin–orbit coupling or phonons, as the bare bands' conductivity masses, averaged over each edge's carriers at 300 K", "program": "The DFT code and BoltzTraP2 26.3.1", "known_error": "We have no test on magnets or on bands as narrow as its electrons', whose masses depend strongly on the functional, and whose real carriers often hop as small polarons."}, "notes": ["A carrier's mass is the harmonic mean over directions.", "The distance to the next band is the least at one k-point, among the states within 0.1 eV of the edge.", "The masses are averaged over magnetic domains.", "A density-of-states mass is that of one band with both spins which would hold as many carriers.", "The moments are held in their order, which a real crystal may have lost at 300 K. Another order, even of nearly the same energy, can halve or double a heavy mass.", "Values are capped at 50 mₑ. A heavier mass is only rough, and the interpolation's noise can make it far too light.", "In reality an actinide's 5f bands are much changed by spin–orbit coupling and by correlation, which are left out, so the figures for any edge that is made of them are only a rough guide.", "Coordinates of k are in the reciprocal axes of the conventional cell.", "The remaining notes are on the crystal's structure and ground state.", "A partly filled 5f shell has several states in r²SCAN, and a calculation can end in one that is up to 0.1 eV per atom above the lowest, with another gap and another ranking of the magnetic orders.", "r²SCAN puts the filled 5f levels of plutonium too high and the empty ones too low, so the real gap may be much wider than r²SCAN's.", "r²SCAN+rVV10 can choose the wrong magnetic order, or give one to a crystal that really has none."], "caution": "Some of these results are doubtful; see the notes after them.", "structure": {"cell": {"a": 4.303, "c": 22.486}, "sites": [["K", "3a", 0, 0, 0], ["Pu", "3b", 0, 0, 0.5], ["Se", "6c", 0, 0, 0.2367]], "relaxed_in": "r²SCAN+rVV10", "starting_structure": "a calculated one from the Alexandria database"}, "values": {"electron_mass_mₑ": 11, "electron_masses_by_direction_mₑ": {"in the ab plane": 7.2, "along c": "over 50"}, "electron_density_of_states_mass_mₑ": 15, "effective_density_of_conduction_states_at_300_K_per_cm3": 1.5e+21, "conduction_bottom_at": "zone-boundary point k = (0.5, 0, 0.5)", "distance_to_the_next_conduction_band_of_its_spin_eV": 0.04, "distance_to_the_conduction_bottom_of_the_other_spin_eV": 1.15, "hole_mass_mₑ": 0.51, "hole_masses_by_direction_mₑ": {"in the ab plane": 0.36, "along c": 3.8}, "hole_density_of_states_mass_mₑ": 0.46, "effective_density_of_valence_states_at_300_K_per_cm3": 7.9e+18, "valence_top_at": "Γ", "distance_to_the_next_valence_band_of_its_spin_eV": 0.57, "distance_to_the_valence_top_of_the_other_spin_eV": 1.66}, "ground_state": {"method": "r²SCAN+rVV10", "program": "dft", "energy_above_hull_meV_per_atom": 0, "magnetic_order": "ferromagnetic", "kind_of_order_is_decided_in_this_method": false}, "notes_on_the_results": {"notes": ["Electrons, whose edge lies at the zone-boundary point k = (0.5, 0, 0.5): 7.23 mₑ in the ab plane and 130 along c, with a harmonic mean of 10.6. Their density-of-states mass, that of one band with both spins which would hold as many carriers as all their valleys do, is 15.4 mₑ. At the edge's own wavevector, the next band of its spin lies 0.27 eV higher. Among the states within 0.1 eV of the edge, that vertical distance falls to about 0.04 eV. The other spin's edge lies about 1.15 eV higher.", "HSE06 puts the conduction bottom at zone-boundary point k = (0, 0.5, 1), so the electrons' masses may differ from these.", "The gap of these bands, 0.29 eV, is well under HSE06's, 1.62, so their edges may be other states than the real ones, or have other shapes.", "The remaining notes are on the crystal's structure and ground state.", "The ground state's moments on plutonium are the spins alone, without the orbital moments that spin–orbit coupling brings. The real moments on plutonium, and their order, may be quite different, or they may vanish.", "The magnetic order is undecided, since the lowest states are too close to rank with confidence.", "A distortion to a lower symmetry strains the crystal by up to 0.8%, which is averaged out in the structure that is given."]}, "run_times": {"this_property": ["r²SCAN+rVV10 single point with band energies, 5 runs (4 atoms, 324 k-points, spin-polarised): from 43 s (bands at 256 k-points) to 88 s (bands at 320 k-points) on 16 vCPUs (Intel Xeon), summing to 4.9 min.", "r²SCAN+rVV10 single point with band energies (4 atoms, 324 k-points, bands at 1 k-point, spin-polarised): 2.5 min on 4 vCPUs (Intel Xeon).", "BoltzTraP2, band interpolation and Boltzmann transport (4 atoms, 3 bands, 658 irreducible k-points): 15 s on 4 vCPUs (Intel Xeon).", "Together these used 89 vCPU-minutes."]}}